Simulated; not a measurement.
{"material": "amorphous Si₀.₉Al₀.₁N₁.₃ on Ga₂AsSb", "family": "amorphous insulators on silicon, germanium and other cubic channels", "design": {"channel": "Ga2AsSb", "host": "Si", "guest": "Al", "share": 0.1, "nitrogen": 1}, "what": "one cell of amorphous Si₀.₉Al₀.₁N₁.₃", "formula": "Al6N74Si51", "method": "Quenched from the melt with the learned potential PET-MAD, which also gave the vibrations, and relaxed with its cell in r²SCAN (our DFT code). The gap with vibrations is from one snapshot, so its difference from the gap at rest is noisy. A gap is at Γ. It passes over one filled level for every 20 anions, and up to as many empty ones that are spread over fewer than ten atoms. The optical permittivity is from r²SCAN in VASP.", "check_against_measurements": {"summary": "This method failed its check, against internal photoemission from one group on 12 channels and photoemission from seven groups on silicon. Between channels, a change in the insulator's conduction edge over the channel's valence edge was 0.68 eV off (root mean square), where 0.5 was allowed and predicting no change gives 0.70. A change of insulator was 0.69 eV off for electrons, against 0.64, and 0.87 for holes, against 0.92. Without silica, both were about twice as far off as predicting no change. Against internal photoemission, the conduction edges of insulators other than silica lay 0.5 eV too low on silicon, on average, and 0.5 eV too high on germanium. Barriers for holes were 0.7 eV too high on average, and Al₂O₃'s and HfO₂'s on silicon 0.9 to 2.3 eV too high. Nine of the alloy channels weren't compared, SiGe among them. The channel's gap, which the barrier for electrons subtracts, is unchecked, as are the density, the permittivity and the bonds.", "properties": {}}, "caveats": ["By our own rule, a cell is partly crystallised if its cations' strongest Bragg peak is over half a perfect crystal's. Glassy ones have 0.15 to 0.4 of it, and some lie between.", "The hybrid's gaps of these glasses can miss those of real films by about 2 eV either way. Silica's is 9.9 eV against a measured 8.9 (Afanas'ev and Stesmans, 2000)."], "quench_ps": 13.8, "partly_crystallised": false, "density_g_cm3": 2.75, "optical_permittivity_zz": 3.895, "gap_ev": {"r2scan": 3.25, "hse06": 4.11, "dielectric_dependent_pbe0": 4.921, "dielectric_dependent_pbe0_with_vibrations": 4.717}, "cations": {"Al": {"anions_around": 3.833, "median_bond_angstrom": 1.868}, "Si": {"anions_around": 3.941, "median_bond_angstrom": 1.738}}, "largest_force_left_ev_angstrom": 0.028, "structure_from_learned_potential": {"lattice_angstrom": [[11.662, 0.0, 0.0], [0.0, 11.662, 0.0], [0.0, 0.0, 11.662]], "sites_fractional": [["Si", 0.0827, 0.0544, 0.7386], ["Si", 0.8826, 0.4416, 0.3465], ["Si", 0.2527, 0.0556, 0.5113], ["N", 0.1735, 0.8414, 0.3023], ["N", 0.8609, 0.2959, 0.3601], ["Al", 0.0189, 0.7342, 0.9962], ["Si", 0.7764, 0.4339, 0.5758], ["Al", 0.2292, 0.9839, 0.2455], ["Si", 0.5341, 0.7107, 0.6948], ["N", 0.106, 0.195, 0.7654], ["N", 0.9979, 0.7923, 0.713], ["Si", 0.7956, 0.6578, 0.4342], ["N", 0.7729, 0.4809, 0.7195], ["N", 0.3198, 0.5353, 0.6809], ["N", 0.7221, 0.2617, 0.8162], ["N", 0.5452, 0.5598, 0.6921], ["N", 0.2592, 0.3302, 0.3844], ["N", 0.093, 0.9628, 0.8585], ["Si", 0.4567, 0.2518, 0.8928], ["N", 0.6762, 0.7217, 0.7445], ["Al", 0.072, 0.6243, 0.5128], ["N", 0.4433, 0.37, 0.5559], ["Si", 0.4466, 0.0483, 0.1606], ["N", 0.2152, 0.5845, 0.0423], ["N", 0.307, 0.9185, 0.5081], ["Si", 0.6887, 0.0508, 0.3022], ["N", 0.6721, 0.7166, 0.488], ["N", 0.8671, 0.4942, 0.2115], ["N", 0.6537, 0.834, 0.9528], ["Si", 0.1085, 0.3353, 0.3717], ["N", 0.4333, 0.7243, 0.5874], ["Si", 0.7663, 0.5191, 0.1024], ["N", 0.0527, 0.6309, 0.8858], ["Si", 0.9663, 0.8995, 0.8213], ["N", 0.347, 0.1679, 0.943], ["Si", 0.3459, 0.6338, 0.0676], ["Si", 0.8418, 0.344, 0.7602], ["Si", 0.2959, 0.6732, 0.6299], ["N", 0.1401, 0.8206, 0.0469], ["N", 0.6332, 0.4982, 0.144], ["Si", 0.2603, 0.2094, 0.2925], ["Si", 0.1842, 0.9402, 0.9737], ["N", 0.5845, 0.1695, 0.6398], ["N", 0.5436, 0.3269, 0.9853], ["Si", 0.1745, 0.7579, 0.1757], ["Si", 0.2584, 0.8054, 0.4177], ["N", 0.3835, 0.9482, 0.2401], ["N", 0.5202, 0.1215, 0.8495], ["N", 0.781, 0.6988, 0.2953], ["Si", 0.9145, 0.7973, 0.5966], ["Si", 0.5437, 0.4036, 0.4459], ["Si", 0.0731, 0.2981, 0.117], ["N", 0.0227, 0.676, 0.1744], ["Al", 0.1246, 0.2219, 0.6128], ["Si", 0.9104, 0.3557, 0.0052], ["Si", 0.6708, 0.3609, 0.9165], ["N", 0.8065, 0.135, 0.5578], ["Si", 0.6679, 0.5698, 0.7768], ["N", 0.509, 0.3376, 0.3158], ["N", 0.0383, 0.4688, 0.3391], ["Si", 0.5529, 0.2076, 0.3016], ["N", 0.702, 0.9946, 0.7561], ["N", 0.6661, 0.3523, 0.5176], ["Si", 0.9043, 0.2397, 0.5028], ["N", 0.8029, 0.8449, 0.1435], ["N", 0.8811, 0.3358, 0.6157], ["Si", 0.7848, 0.795, 0.0058], ["N", 0.3434, 0.1758, 0.5613], ["Si", 0.2541, 0.163, 0.0524], ["Al", 0.5107, 0.4871, 0.2405], ["N", 0.1999, 0.3602, 0.6077], ["Si", 0.0979, 0.2934, 0.8654], ["Si", 0.0978, 0.6865, 0.7597], ["N", 0.902, 0.8293, 0.9285], ["N", 0.6309, 0.1468, 0.4043], ["N", 0.2483, 0.7406, 0.7573], ["Si", 0.6791, 0.8651, 0.491], ["N", 0.9307, 0.7004, 0.4944], ["N", 0.7807, 0.4065, 0.005], ["N", 0.2128, 0.695, 0.5036], ["N", 0.4814, 0.9765, 0.0347], ["Si", 0.1891, 0.4686, 0.7012], ["N", 0.437, 0.3246, 0.7624], ["N", 0.1281, 0.2639, 0.2417], ["N", 0.62, 0.5066, 0.9002], ["N", 0.684, 0.9124, 0.3479], ["N", 0.1974, 0.0337, 0.0865], ["N", 0.813, 0.0869, 0.2452], ["Si", 0.5253, 0.8309, 0.0315], ["Si", 0.3054, 0.3185, 0.5198], ["N", 0.9481, 0.3279, 0.8677], ["N", 0.3122, 0.9391, 0.8872], ["Si", 0.6401, 0.1303, 0.7722], ["Si", 0.4231, 0.8098, 0.2438], ["Si", 0.5434, 0.4767, 0.0275], ["N", 0.574, 0.1028, 0.208], ["N", 0.5236, 0.534, 0.3911], ["N", 0.1447, 0.2517, 0.0032], ["Si", 0.6741, 0.2008, 0.5306], ["Si", 0.4417, 0.8657, 0.5153], ["N", 0.8098, 0.8923, 0.5694], ["N", 0.0959, 0.5759, 0.6607], ["N", 0.1385, 0.059, 0.6019], ["N", 0.5642, 0.9217, 0.5511], ["N", 0.931, 0.2596, 0.1173], ["Si", 0.8714, 0.7154, 0.1824], ["N", 0.8147, 0.5125, 0.455], ["Si", 0.0111, 0.5264, 0.1915], ["Si", 0.4408, 0.4567, 0.6878], ["N", 0.3194, 0.7173, 0.187], ["Si", 0.3571, 0.8048, 0.8484], ["Si", 0.1301, 0.5236, 0.9503], ["N", 0.5582, 0.7922, 0.1749], ["N", 0.035, 0.444, 0.0615], ["Si", 0.455, 0.2339, 0.6415], ["N", 0.3461, 0.1767, 0.1747], ["N", 0.9343, 0.0149, 0.7325], ["Si", 0.4168, 0.0388, 0.9191], ["N", 0.1644, 0.424, 0.8419], ["Si", 0.8144, 0.0151, 0.6525], ["Si", 0.8666, 0.2113, 0.2382], ["Si", 0.6371, 0.8572, 0.8068], ["N", 0.4205, 0.777, 0.387], ["N", 0.0453, 0.2495, 0.4753], ["Al", 0.5206, 0.6684, 0.4558], ["N", 0.4277, 0.5184, 0.1015], ["N", 0.4898, 0.8266, 0.779], ["N", 0.2306, 0.0902, 0.3682], ["N", 0.8192, 0.6503, 0.0548], ["N", 0.4152, 0.7367, 0.9741], ["Si", 0.6948, 0.8135, 0.2409]]}, "structure_after_r2scan": {"lattice_angstrom": [[11.707, -0.192, -0.133], [-0.192, 11.65, 0.22], [-0.133, 0.22, 11.657]], "sites_fractional": [["Si", 0.0831, 0.0541, 0.739], ["Si", 0.8844, 0.4431, 0.3455], ["Si", 0.2549, 0.0551, 0.5133], ["N", 0.1778, 0.8399, 0.2983], ["N", 0.8566, 0.2975, 0.3618], ["Al", 0.017, 0.7283, 0.9962], ["Si", 0.7765, 0.4347, 0.5742], ["Al", 0.2348, 0.9859, 0.245], ["Si", 0.533, 0.7114, 0.6974], ["N", 0.0992, 0.1958, 0.7648], ["N", 0.9997, 0.7902, 0.7142], ["Si", 0.7965, 0.6587, 0.4353], ["N", 0.7727, 0.4826, 0.7165], ["N", 0.3216, 0.5354, 0.684], ["N", 0.7186, 0.2636, 0.8191], ["N", 0.5474, 0.5612, 0.6887], ["N", 0.2575, 0.3304, 0.3846], ["N", 0.095, 0.9601, 0.8574], ["Si", 0.4574, 0.2507, 0.8917], ["N", 0.6744, 0.7253, 0.7486], ["Al", 0.0691, 0.6343, 0.5199], ["N", 0.4444, 0.3748, 0.5558], ["Si", 0.4475, 0.051, 0.1583], ["N", 0.2171, 0.5746, 0.0468], ["N", 0.3115, 0.9196, 0.5071], ["Si", 0.6817, 0.0534, 0.3045], ["N", 0.6748, 0.7135, 0.4886], ["N", 0.8679, 0.4961, 0.2088], ["N", 0.6517, 0.8367, 0.9543], ["Si", 0.1076, 0.3343, 0.3706], ["N", 0.4336, 0.7239, 0.588], ["Si", 0.7659, 0.5165, 0.0998], ["N", 0.0523, 0.6274, 0.8876], ["Si", 0.9681, 0.8948, 0.8196], ["N", 0.3467, 0.1666, 0.9431], ["Si", 0.3459, 0.6334, 0.0687], ["Si", 0.84, 0.3452, 0.7613], ["Si", 0.2962, 0.6732, 0.6316], ["N", 0.143, 0.8141, 0.0423], ["N", 0.6361, 0.4871, 0.1438], ["Si", 0.2586, 0.2119, 0.2928], ["Si", 0.1883, 0.9357, 0.9709], ["N", 0.5823, 0.171, 0.6405], ["N", 0.5428, 0.3253, 0.9853], ["Si", 0.1768, 0.7577, 0.1753], ["Si", 0.262, 0.8064, 0.4165], ["N", 0.3878, 0.9502, 0.2432], ["N", 0.518, 0.1229, 0.8487], ["N", 0.7828, 0.7004, 0.296], ["Si", 0.9147, 0.8018, 0.5975], ["Si", 0.5435, 0.4065, 0.4446], ["Si", 0.0709, 0.2934, 0.1166], ["N", 0.0227, 0.6742, 0.1699], ["Al", 0.1255, 0.2222, 0.6128], ["Si", 0.9082, 0.3545, 0.0049], ["Si", 0.6696, 0.3614, 0.9166], ["N", 0.8022, 0.1366, 0.5602], ["Si", 0.6707, 0.5707, 0.7735], ["N", 0.5057, 0.3392, 0.318], ["N", 0.0396, 0.4654, 0.3329], ["Si", 0.5505, 0.2119, 0.3012], ["N", 0.7003, 0.9972, 0.7575], ["N", 0.6657, 0.3527, 0.5138], ["Si", 0.9008, 0.2434, 0.506], ["N", 0.806, 0.845, 0.1411], ["N", 0.8781, 0.337, 0.618], ["Si", 0.7838, 0.797, 0.0049], ["N", 0.3452, 0.178, 0.5605], ["Si", 0.2532, 0.1617, 0.0507], ["Al", 0.5139, 0.4893, 0.2379], ["N", 0.2044, 0.3605, 0.6085], ["Si", 0.0926, 0.2906, 0.8658], ["Si", 0.099, 0.684, 0.761], ["N", 0.9016, 0.8248, 0.9268], ["N", 0.626, 0.1458, 0.4051], ["N", 0.2494, 0.7376, 0.7568], ["Si", 0.6813, 0.862, 0.4904], ["N", 0.9304, 0.7073, 0.4967], ["N", 0.7824, 0.409, 0.0018], ["N", 0.213, 0.6961, 0.5044], ["N", 0.4811, 0.977, 0.0365], ["Si", 0.1901, 0.4665, 0.7018], ["N", 0.4394, 0.3249, 0.7609], ["N", 0.1254, 0.2624, 0.2435], ["N", 0.6217, 0.5064, 0.8982], ["N", 0.6819, 0.9113, 0.3461], ["N", 0.204, 0.0266, 0.0828], ["N", 0.8069, 0.0886, 0.2511], ["Si", 0.5252, 0.8327, 0.0332], ["Si", 0.3063, 0.3211, 0.52], ["N", 0.9453, 0.3251, 0.8696], ["N", 0.3131, 0.938, 0.8823], ["Si", 0.6392, 0.132, 0.7743], ["Si", 0.4245, 0.8112, 0.2442], ["Si", 0.5439, 0.4743, 0.0256], ["N", 0.5723, 0.113, 0.2058], ["N", 0.5251, 0.538, 0.3869], ["N", 0.1405, 0.2469, 0.0052], ["Si", 0.6706, 0.2006, 0.5303], ["Si", 0.4446, 0.866, 0.5144], ["N", 0.8093, 0.8939, 0.5717], ["N", 0.0962, 0.5744, 0.6635], ["N", 0.1452, 0.0603, 0.6067], ["N", 0.5705, 0.9179, 0.5499], ["N", 0.9274, 0.2579, 0.1195], ["Si", 0.8703, 0.7125, 0.1821], ["N", 0.8211, 0.5135, 0.4529], ["Si", 0.0126, 0.5236, 0.1873], ["Si", 0.4409, 0.458, 0.6855], ["N", 0.3202, 0.7164, 0.1861], ["Si", 0.3578, 0.8053, 0.8467], ["Si", 0.1307, 0.5194, 0.9513], ["N", 0.5586, 0.7937, 0.1774], ["N", 0.0339, 0.4404, 0.0598], ["Si", 0.4558, 0.2355, 0.6429], ["N", 0.3409, 0.1785, 0.1755], ["N", 0.9349, 0.0109, 0.7304], ["Si", 0.4146, 0.0389, 0.9193], ["N", 0.1625, 0.4223, 0.8431], ["Si", 0.8111, 0.0148, 0.6544], ["Si", 0.8629, 0.2136, 0.2423], ["Si", 0.6358, 0.8582, 0.8078], ["N", 0.4193, 0.7778, 0.3886], ["N", 0.0411, 0.2514, 0.4784], ["Al", 0.5199, 0.6677, 0.4582], ["N", 0.4342, 0.5229, 0.0981], ["N", 0.4894, 0.8255, 0.7772], ["N", 0.2319, 0.0884, 0.3684], ["N", 0.8148, 0.6521, 0.0544], ["N", 0.414, 0.7396, 0.975], ["Si", 0.699, 0.816, 0.2403]]}, "run_times": ["r²SCAN and HSE06 on the channel's crystal in our DFT code (8 atoms): 91 s on 16 vCPUs (AMD EPYC).", "melt, quench and vibrations of the glass with PET-MAD, 6 runs (131 atoms): 1,105 to 1,220 s each on 4 vCPUs (Intel Xeon).", "r²SCAN relaxation of the glass in our DFT code, 6 runs (131 atoms): 86 to 969 s each on 16 vCPUs (AMD EPYC, Intel Xeon).", "levels of the glass in our DFT code, once with HSE06 and twice with dielectric-dependent PBE0, 6 runs (131 atoms): 149 to 343 s each on 16 vCPUs (AMD EPYC, Intel Xeon).", "melt and quench of the insulator on the channel with PET-MAD, 10 runs (280 atoms): 1,093 to 2,059 s each on 16 vCPUs (AMD EPYC).", "r²SCAN relaxation of the stack in our DFT code, 10 runs (280 atoms): 195 to 522 s each on 16 vCPUs (AMD EPYC, Intel Xeon)."]}